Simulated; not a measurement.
{"formula": "Sc2AgIn3", "space_group": "Pmm2", "property": "optical response and colour of a metal", "method": {"name": "r²SCAN", "program": "dft", "known_error": "In our tests on 21 metals, its reflectance near 633 nm missed the measured one by 4 percentage points in the median, but by 19 to 28 in copper, TiN and AuAl₂, and in an earlier test by 38 in VN."}, "notes": ["The spectrum is that of independent particles, without local fields or spin–orbit coupling. The free electrons' damping isn't calculated, but taken as 0.1 eV. The transitions between bands are smeared by 0.1 eV, and their lifetimes, which would smooth peaks and dips, are left out.", "A reflectance is a flat surface's at normal incidence, and the colour is that of its mirror reflection in daylight. They and ε are means over polarisations. The film is free-standing and has that mean ε, and the sunlight is AM1.5G. The sphere is far smaller than the wavelength, and a value for a range is a mean over photon energy. The dip is the lowest clear local minimum from 390 to 750 nm, and its place is only rough.", "The lowest plasmon is taken as the first energy at which ε₁ rises through zero with an ε₂ under 2, or under 5 if that zero is sharp. The strongest peak of energy loss can lie far higher. Over 8 eV ε₁ often grazes zero, so the plasmon can be many eV wide, and another zero could have counted. Its energy hasn't been tested against measurement."], "structure": {"cell": {"a": 3.277, "b": 4.816, "c": 8.305}, "sites": [["Sc", "1a", 0, 0, 0], ["Sc", "1b", 0, 0.5, 0.4965], ["Ag", "1c", 0.5, 0, 0.6717], ["In", "1c", 0.5, 0, 0.3451], ["In", "1d", 0.5, 0.5, 0.1622], ["In", "1d", 0.5, 0.5, 0.8201]], "relaxed_in": "r²SCAN", "starting_structure": "a guess, made by putting other elements into a structure that a learned potential had relaxed, and scaling its cell"}, "values": {"unscreened_plasma_energy_of_free_electrons_eV": 3.91, "least_unscreened_plasma_energy_over_polarisations_eV": 3.38, "polarisation_of_plasmon_and_onset": "along a", "lowest_plasmon_eV": 12.3, "interband_onset_eV": null, "reflectance_percent": {"450 nm": 46, "550 nm": 52, "633 nm": 53, "650 nm": 53}, "permittivity_at_633_nm": {"ε1": 1.6, "ε2": 21}, "dip_in_reflectance": {"wavelength_nm": 470, "reflectance_percent": 45}, "interband_ε2": {"0.5 eV": 46, "0.75 eV": 27, "1 eV": 33, "1.25 eV": 31, "1.5 eV": 24, "2 eV": 21, "3 eV": 18, "5 eV": 7.3}, "colour_CIELAB": {"L*": 77, "a*": 1, "b*": 5, "C*": 5}, "sunlight_absorbed_by_an_opaque_piece_percent": 44, "daylight_through_a_10_nm_film_percent": 25, "width_of_hyperbolic_range_eV": 0.0, "absorption_of_a_small_sphere_in_water_um2_per_um3": {"400 to 700 nm": 14, "700 to 1350 nm": 5.2}, "mean_interband_ε2_from_800_to_2500_nm": 31}, "ground_state": {"method": "r²SCAN", "program": "dft", "energy_above_hull_meV_per_atom": 41, "magnetic_order": "none"}, "notes_on_the_results": {"notes": ["The free electrons' plasma energy is 3.91 eV (4.5 along a, 3.8 along b and 3.4 along c). The plasmon is given for light polarised along a, where the crystal conducts best. That polarisation's ε₁ first rises through zero at 1.83 eV, but with an ε₂ of 15 that is too damped to count as a plasmon. The lowest zero that is sharp, or has little loss, is the plasmon at 12.30 eV.", "Up to 8 eV, the mean ε₂ of the transitions between bands has local peaks of 35 at 1.1 eV and 18 at 3.0 eV. For light polarised along a, the ε₂ of the transitions between bands is already over 1 at 0.3 eV, the lowest energy that is looked at, so no onset is given. A clear window, in which it stays under 1 just above the plasmon, is looked for only where the plasmon lies under 5 eV.", "At 633 nm, depending on the polarisation, it reflects 51% along a, 54% along b and 54% along c, a contrast of 3 points.", "The absorption of a small sphere of it in water has no strong, clear peak between 0.5 and 5 eV, but rises to 61 μm² per μm³ by 5 eV. The sphere's plasmon needs ε₁ near −3.5 and a small ε₂.", "From 0.58 eV to 1.83 eV, ε₁ is negative for one polarisation and positive for another, and that is the widest of several such stretches. But to count as hyperbolic it has to be larger in size than ε₂ in both, and no such range is 0.05 eV wide. Within that stretch it comes nearest at 0.83 eV, where ε is −14 + 34i along a, 10 + 24i along b and 13 + 37i along c."]}, "run_times": {"this_property": ["r²SCAN single point with independent-particle optics (6 atoms, 448 k-points, 224-point k-mesh for the optics, 90 bands, k·p interpolation between the k-points): 70 s on 4 vCPUs (AMD EPYC)."]}}